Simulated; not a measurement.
{"formula": "V3B4", "space_group": "Immm", "property": "orbital make-up of the electronic states", "method": {"name": "r²SCAN, with Löwdin's projections of the states", "program": "our DFT code", "known_error": "In our tests on 61 crystals, our DFT code and VASP agreed within 0.05 eV on a centre and 1 point on a share nine times in ten, but another choice of orbitals often changes a share by 10 to 60% of itself, and typically moves a centre by 0.1 eV, or by 0.3 for an early metal's d and 0.7 for a metal's p."}, "notes": ["Our DFT code projects the states on free atoms' orbitals, made orthogonal by Löwdin's method, and our own script averages over energy, so counts and shares are approximate.", "A shell's centre is the mean energy of the middle 80% of its filled states, over all its element's atoms, and its marks are the means around their 10% and 90% points. Its count includes its share of the bonds, so a formally empty shell has one too.", "Energies are from the Fermi level, and states are counted down to −17 eV. A shell may have gaps between its marks, so its centre is a mean and needn't be a level. Weight in a distant band can pull a mark far out, and the centre too.", "Densities of states are of both spins, and are converged to about 5%, except beside narrow peaks and in dips. Those at the Fermi level are averaged over about 0.1 eV, so beside a steep edge they take in its tail.", "The rest of the states lies in shells that aren't named, such as most elements' outer s, or in no orbital, as between the atoms. Most metals' empty p shells aren't projected on, so their neighbours' counts and shares take in part of that weight.", "The remaining notes are on the crystal's structure and ground state.", "A real form can lie above another if it is made at high pressure or temperature. DFT can also misrank two forms, as r²SCAN puts rutile above anatase, and hcp Co above bcc."], "values": {"filled_shells": {"V 3d": {"electrons_per_atom": 3.9, "centre_eV": -2.9, "lower_mark_eV": -6.7, "upper_mark_eV": -0.7}, "B 2p": {"electrons_per_atom": 2.6, "centre_eV": -5.42, "lower_mark_eV": -10.1, "upper_mark_eV": -2.8}}, "states_at_the_fermi_level_per_eV_per_atom": 0.38, "mean_states_per_eV_per_atom_in_ranges_from_the_fermi_level": {"−1.5 to 0 eV": 0.28, "−0.3 to 0 eV": 0.36, "0 to 0.3 eV": 0.43, "0 to 1.5 eV": 0.57}, "shares_at_the_fermi_level_percent": {"V 3d": 91, "B 2p": 8, "the rest": 2}, "states_at_the_fermi_level_per_eV_per_atom_of_its_element": {"V 3d": 0.8, "B 2p": 0.051}}, "structure": {"cell": {"a": 2.967, "b": 3.025, "c": 13.155}, "sites": [["V", "2a", 0, 0, 0], ["V", "4j", 0.5, 0, 0.1875], ["B", "4i", 0, 0, 0.4344], ["B", "4j", 0.5, 0, 0.3633]], "relaxed_in": "r²SCAN", "starting_structure": "a calculated one from the Materials Project"}, "ground_state": {"method": "r²SCAN", "program": "our DFT code", "energy_above_hull_meV_per_atom": 6, "magnetic_order": "none"}, "notes_on_the_results": {"notes": ["Within 1.5 eV of the Fermi level the density of states, per eV and atom and averaged over about 0.1 eV, is highest (0.93) at +1.35 eV. Within 1.5 eV of the Fermi level it is lowest (0.14) at −0.65 eV.", "The remaining notes are on the crystal's structure and ground state.", "The crystal lies 6 meV per atom above another structure of this formula, one from our own calculations in space group P-4m2."]}, "run_times": {"this_property": ["Our DFT code, r²SCAN single point with density of states (7 atoms, 12×12×12 k-mesh, 23×23×23 k-mesh for the density of states): 17 s on 16 vCPUs (AMD EPYC)."]}}